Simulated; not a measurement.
{"formula": "V(C4O4)F·2H2O", "space_group": "P2_1/c", "property": "a calculation that gave no result", "of": {"calculation": "the peeling of one layer"}, "method": {"name": "the peeling of one layer, for the crystal as relaxed in r²SCAN+U+rVV10 (U = 1 eV on V)", "program": "The DFT code for the ground state"}, "notes": ["The remaining notes are on the crystal's structure and ground state.", "In our tests on oxides, the gap in r²SCAN with a U missed measured ones by 0.5 eV on average, and was about as often too wide as too narrow.", "r²SCAN+U+rVV10 can choose the wrong magnetic order, or give one to a crystal that really has none."], "caution": "Some of these results are doubtful; see the notes after them.", "structure": {"cell": {"a": 3.851, "b": 10.962, "c": 7.758, "beta": 103.7}, "sites": [["V", "2a", 0, 0, 0], ["H", "4e", 0.1341, 0.2326, 0.9864], ["H", "4e", 0.2139, 0.7016, 0.6849], ["C", "4e", 0.3269, 0.028, 0.3845], ["C", "4e", 0.4718, 0.0842, 0.5573], ["O", "4e", 0.0338, 0.6704, 0.5822], ["O", "4e", 0.1121, 0.067, 0.248], ["O", "4e", 0.434, 0.1862, 0.6223], ["F", "2b", 0.5, 0, 0]], "relaxed_in": "r²SCAN+U+rVV10 (U = 1 eV on V)", "starting_structure": "a measured one from the Crystallography Open Database"}, "ground_state": {"method": "r²SCAN+U+rVV10", "program": "dft", "energy_above_hull_meV_per_atom": 180, "magnetic_order": "antiferromagnetic"}, "notes_on_the_results": {"notes": ["Those differ slightly, which adds to the error of any difference between the runs, and can by itself fail a check.", "One of the crystal's layers was to be taken out into vacuum, but its electrons with a U went into other orbitals than they fill in the crystal."]}, "run_times": {"this_calculation": ["r²SCAN+U+rVV10 single point, 2 runs (spin-polarised): 20 s (64 atoms, 3×3×3 k-mesh) and 31 s (32 atoms, 9 k-points, cell with vacuum) on 16 vCPUs (AMD EPYC).", "r²SCAN+U+rVV10 single point (32 atoms, 9 k-points, spin-polarised, cell with vacuum): 2.9 min on 16 vCPUs (AMD EPYC).", "Together these used 60 vCPU-minutes."]}}